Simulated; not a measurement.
{"formula": "BaMnO3", "space_group": "P6_3/mmc", "property": "the electronic and static permittivities, Born charges and optical vibrations at Γ", "method": {"name": "the dielectric response, starting from the crystal as relaxed in LDA", "program": "our DFT code", "run_in": "LDA", "as_run": ["Our DFT code calculated the response to a field and the vibrations at Γ by perturbation theory in LDA, for the relaxed crystal, in its magnetic order and averaged over that order's domains."], "by_quantity": ["birefringence: LDA, of the electrons alone, at long wavelengths; in size", "refractive index: LDA, of the electrons alone, at long wavelengths"], "in_general": "Perturbation theory gives the electronic permittivity and, except in most magnets, the Born charges. Where it can't take the ground state's functional, another stands in. Harmonic vibrations give the ions' part. Against measurements, r²SCAN's electronic permittivity was typically 5% off (HSE06's 2%), at worst 31% high or 66% low, and the top frequency 3%. Across 120 crystals, r²SCAN's static permittivity was typically 4% off below 20, and 21% above. Our DFT code gives the electrons' response and force constants. A repeat uses VASP. Our own scripts take slopes where runs give only forces or Berry phases, impose symmetry and sum rules, find the modes, and apply Gonze and Lee's formulas."}, "notes": ["Our DFT code calculated the response to a field and the vibrations at Γ by perturbation theory in LDA, for the relaxed crystal, in its magnetic order and averaged over that order's domains."], "structure": {"cell": {"a": 5.573, "c": 4.669}, "sites": [["Ba", "2c", "1/3", "2/3", 0.25], ["Mn", "2a", 0, 0, 0], ["O", "6h", 0.849, 0.698, 0.25]], "relaxed_in": "LDA", "starting_structure": "a calculated one from the Materials Project"}, "values": {"electronic_permittivity": 6.84, "static_permittivity": 34.0, "refractive_index": 2.615, "birefringence": 1.113, "lowest_optical_vibration_at_Γ_in_cm⁻¹": 45, "highest_vibration_at_Γ_without_the_longitudinal_shift_in_cm⁻¹": 687, "highest_vibration_at_Γ_with_the_longitudinal_shift_in_cm⁻¹": 697}, "notes_on_the_results": {"notes": ["Electronic permittivity ε∞, with the ions held: 4.80 in the plane of a and b and 10.91 along c, with a mean of 6.84. Well below the gap and above the vibrations, the mean gives a refractive index of 2.615, and the birefringence is 1.113, with the higher index for a field along c.", "Born charges in e, as means over directions: Ba +3.10 (principal values +2.73, +3.29 and +3.29), Mn +3.36 (principal values +1.99, +1.99 and +6.09), O −2.15 (principal values −2.94, −2.24 and −1.28).", "Static permittivity, with the ions free and the cell held: 13.5 in the plane of a and b and 75.0 along c, with a mean of 34.0. Of the 27.2 that the ions add to the mean, 17.8 comes from the vibration at 45 cm⁻¹ (kinetic energy 43% Ba, 30% Mn and 28% O), 5.00 from that at 147 cm⁻¹ (43% Ba, 29% Mn and 29% O) and 3.55 from that at 404 cm⁻¹ (52% O and 48% Mn). The polar vibrations' mean frequency, weighted by what each adds and taken over inverse squares, is 55 cm⁻¹.", "Optical vibrations at Γ, without the longitudinal shift, run from 45 to 687 cm⁻¹, and number 27. The lowest one's kinetic energy is 43% Ba, 30% Mn and 28% O, and the highest one's 100% O. With the field that a long polar wave brings, the highest frequency in any direction is 697 cm⁻¹, and that vibration's kinetic energy is 67% O and 33% Mn."]}, "run_times": {"this_calculation": ["Our DFT code, LDA DFPT Γ-point phonons, permittivity and Born charges with their ground state (20 atoms, 72 k-points, 256-point k-mesh for the field's response in a reduced basis, spin-polarised): 13 min on 16 vCPUs (AMD EPYC)."]}}